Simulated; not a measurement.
{"formula": "Ca3C3Cl2", "space_group": "Cmcm", "property": "refractive index and optical absorption", "method": {"name": "r²SCAN by independent particles, moved to HSE06's gap, without excitons, local fields, phonons or spin–orbit coupling", "program": "dft", "known_error": "In our tests on 54 crystals with direct gaps over 1.2 eV, it missed the refractive index measured below the gap by 3% on average, while Abbe numbers were about a quarter too high, and absorption near the edge was often only half the measured."}, "notes": ["Local fields, which are strong in a molecule or a molecular ion, would lower the index most along its bonds, and can halve the birefringence.", "The onsets share the error of HSE06's gap. In our tests on 150 semiconductors to which it gave 1 to 4 eV, HSE06 missed the measured gap by 0.3 eV on average, and was up to about 1 eV too narrow in ionic ones.", "Coordinates of k are in the reciprocal axes of the conventional cell.", "The remaining notes are on the crystal's structure and ground state.", "The gap in r²SCAN is typically 20 to 30% too narrow, by our tests."], "caution": "Some of these results are doubtful; see the notes after them.", "structure": {"cell": {"a": 3.835, "b": 13.404, "c": 11.508}, "sites": [["Ca", "4c", 0, 0.1215, 0.25], ["Ca", "8f", 0, 0.3438, 0.0611], ["C", "4c", 0, 0.7428, 0.25], ["C", "8f", 0, 0.2671, 0.6353], ["Cl", "4a", 0, 0, 0], ["Cl", "4c", 0, 0.4709, 0.25]], "relaxed_in": "r²SCAN", "starting_structure": "a calculated one from the Materials Project"}, "values": {"refractive_index_at_long_wavelengths": 2.17, "electronic_permittivity": 4.77, "refractive_index_at_589_nm": 2.39, "refractive_index_at_589_nm_by_polarisation": {"along a": 2.07, "along b": 2.04, "along c": 3.04}, "birefringence_at_long_wavelengths": 0.584, "birefringence_at_589_nm": 0.999, "abbe_number": null, "onset_of_direct_absorption_at_1_per_μm_eV": 2.31, "onset_above_band_gap_eV": 0.31, "onset_of_direct_absorption_at_10_per_μm_eV": 2.93, "direct_absorption_at_589_nm_per_μm": 0.005, "efficiency_of_an_ideal_solar_cell_0.5_μm_thick_by_direct_absorption_percent": 13.8}, "ground_state": {"method": "r²SCAN", "program": "dft", "energy_above_hull_meV_per_atom": 0, "magnetic_order": "none"}, "notes_on_the_results": {"notes": ["Every transition is moved up by 0.46 eV, which makes the least direct gap 2.08 eV, as in HSE06. The band gap in HSE06 is 2.00 eV, and without phonons nothing is absorbed between the two.", "The transition across r²SCAN's least direct gap, at the zone-boundary point k = (0, 1, 0), is forbidden or nearly so: its Kane energy 2|p|²/m is under 0.01 eV. The first transition at that point whose mean Kane energy is 1 eV or more lies 0.20 eV higher.", "Some polarisation reaches 1 per μm at 2.28 eV, and at 2.85 eV all of them do, a spread of 0.57 eV. By axis, it is first reached at 2.61 eV along a, 2.85 eV along b and 2.28 eV along c.", "Up to 9 eV, the mean ε₂, smoothed, has 5 peaks, of which the lowest in energy and the most prominent are 3.4 at 3.3 eV, 4.6 at 4.2 eV, 3.4 at 5.0 eV and 2.9 at 6.6 eV.", "Light of 589 nm lies above the direct gap, so the index there is the real part of a complex one, which we haven't tested and which can change fast with the wavelength. The mean index rises by 0.2962 from 656 to 486 nm, for an Abbe number of 4.7, which doesn't count, since the crystal absorbs at or near those wavelengths.", "The mean indices, the absorption, its onsets and the efficiency are from n and k averaged over the three principal polarisations, whose permittivities are the eigenvalues of the complex tensor. The electronic permittivity is the mean of those eigenvalues in the static limit, and so needn't be the mean index squared. At 589 nm the three polarisations have indices of 2.04, 2.07 and 3.04, and coefficients 4πk/λ of under 0.01, 0.01 and 0.01 per μm. Where the polarisations differ much, a real film or powder can be far from their mean, depending on its grains' size and orientation.", "Sunlight (AM1.5G) offers 14.5 mA/cm² above the band gap of 2.00 eV, of which a film 500 nm thick on a mirror, with no reflection at its front, absorbs 8.9 by direct transitions. With only the radiative loss of a perfect absorber with that gap, a film's efficiency would be 13.8%."]}, "run_times": {"this_property": ["HSE06 single point with band energies (16 atoms, 48 k-points, bands at 1 k-point): 29 s on 16 vCPUs (AMD EPYC).", "r²SCAN single point with independent-particle optics, 2 runs (16 atoms, 80 k-points): 17 s (1 k-point for the optics, 56 empty bands) and 6.7 min (89 empty bands) on 4 vCPUs (AMD EPYC).", "Together these used 36 vCPU-minutes."]}}